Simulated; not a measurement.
{"formula": "Mg6RuGa2", "space_group": "P-62m", "property": "Bader charges", "method": {"name": "r²SCAN, with Bader's analysis of the density", "program": "our DFT code", "known_error": "In our tests on over 100 crystals, our DFT code's and VASP's mean charges of an element differed by 0.01 e in the median, and by about 0.3 e at most, in perchlorates, where our DFT code's match a calculation with all the electrons."}, "notes": ["A Bader charge is not an oxidation state: in a salt it's usually smaller, and in an alloy it also counts how the atoms share the space.", "Our own script averages the atoms' charges, and gives any maximum of the density on a bond between two like atoms of a non-metal or metalloid to those atoms.", "Electrons between the atoms, as in an electride, count as an atom's unless the density has a maximum there.", "The remaining notes are on the crystal's structure and ground state.", "r²SCAN can give a metal moments that are too large, or that the real one lacks, and can choose the wrong order."], "caution": "The crystal's structure or ground state is in some doubt; see the notes after the results.", "values": {"mean_charges_e": {"Mg": 1.45, "Ru": -3.96, "Ga": -2.38}, "mean_basin_volumes_Å3": {"Mg": 7.2, "Ru": 46.6, "Ga": 38.9}}, "structure": {"cell": {"a": 7.94, "c": 3.072}, "sites": [["Mg", "3f", 0.3633, 0, 0], ["Mg", "3g", 0.7178, 0, 0.5], ["Ru", "1a", 0, 0, 0], ["Ga", "2d", "1/3", "2/3", 0.5]], "relaxed_in": "r²SCAN", "starting_structure": "a calculated one from the Alexandria database"}, "ground_state": {"method": "r²SCAN", "program": "our DFT code", "energy_above_hull_meV_per_atom": 61, "magnetic_order": "ferromagnetic"}, "notes_on_the_results": {"notes": ["The remaining notes are on the crystal's structure and ground state.", "The ground state leaves out spin–orbit coupling, which is strong on Ru, and can change or remove the moments, and with them the order and any gap."]}, "run_times": {"this_property": ["Our DFT code, r²SCAN single point with Bader charges (9 atoms, 768 k-points, spin-polarised): 46 s on 4 vCPUs (AMD EPYC)."]}}